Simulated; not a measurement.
{"film": "amorphous In–Ga–Zn oxide (In:Ga:Zn = 1:1:4)", "defect": "one added H", "method": "Plane-wave PAW DFT in VASP 6.6.1, with the potentials In_d, Ga_d_GW, Zn, O and H, at 450 eV, in a periodic amorphous cell of about 72 metal atoms, made self-consistent at the one k-point (¼, ¼, ¼). Each run begins with a rough one in PBEsol, which in a charged cell gives a BRMIX warning, as it starts from neutral atoms. Every run is a single point at a structure that r²SCAN relaxed in our DFT code, in a cell that a learned potential had quenched. A defect's structure is a minimum from a search about one site. It needn't be the lowest there, nor its charge the stable one. The cell has one defect for about 100 O, and a uniform background cancels any charge. Its O are matched to the perfect film's by the least movement, which also names any vacant site, and a distance from the defect is from the nearest of that site and its H. r²SCAN and LAK are meta-GGAs, and HSE06 is a screened hybrid. A quadrupole coupling, as NMR sees it, is C_Q = eQV_zz/h, where V_zz is the largest principal value in size of the electric field gradient at the nucleus, with the atoms at rest and no spin. η is that tensor's asymmetry, from 0 to 1, and near 1 the sign of C_Q means little. Q is 2.85783 for ²H, −25.58 for ¹⁷O, 772 for ¹¹⁵In, 107 for ⁷¹Ga and 122 for ⁶⁷Zn, in mb (Pyykkö, Mol. Phys. 116, 1328, 2018), the last good to 8%. The cores are frozen, so their polarisation is left out. The atoms described are any H, any hydroxyl's O, the nearest metal to any H on metal and, where electrons are trapped, the nearby metal or pair of metals whose spheres gain most s electrons in r²SCAN. Beside an H, those must also match the metals that hold the electrons in our DFT code. If that leaves no O or no metal, the most changed one is added, which is that within 4 Å whose 1s level the defect moves most, up or down. In, Ga and Zn count as bonded to O within 2.65, 2.35 and 2.5 Å, and to H within 2.45, 2.2 and 2.25, and H to O within 1.3.", "film's_making": "The film is modelled by 6 cubic, periodic and stoichiometric cells of 156 atoms, with no surface and no hydrogen of their own. A learned potential cooled each from a melt, at 10 K/ps from 1,900 to 700 K, at no pressure. 2 more of this film's cells were dropped for beginning to crystallise. r²SCAN relaxed the cells to zero pressure, though a cube keeps a shear stress of about 1 GPa, and aged them: it put a vacancy (neutral, and +2) or a proton at each O, or a hydride beside each metal atom, relaxed, undid that and relaxed again, and kept any form that was over 0.04 eV lower with no O–O or metal–metal bond. A wider search can still find lower ones. A sputtered or ALD film isn't made so, and its structure may differ.", "known_errors": "Against PySCF's r²SCAN with all electrons in 11 small molecules, the gradients at In, Ga and Zn were on average 10 to 12% too small with the usual potentials, and 2 to 4% with semicore ones, which free the next s and p shells. With either they were about 4% too small at O, and 3% too large at H. In four cells of amorphous InGaZnO₄, semicore potentials raised In's by 10%, Ga's by 9% and Zn's by 4%. No value here is corrected for that. In five defects' cells with the usual potentials, a cutoff of 600 eV or four k-points moved an element's in r²SCAN by under 1% on average. No larger cell was tried, and no second code has repeated a film.", "lab_check": "Against seven measured couplings of Zn, Ga and O in crystalline oxides and hydroxides, r²SCAN's median miss was 20%, which misses our bar of 15%, LAK's 20% and HSE06's 18%. r²SCAN's were 20 to 26% too small at three Ga, 43% at the one Zn, and up to 17% too large at three O. With semicore potentials, which we tried afterwards, its median miss was 18%. We found none at In or H, or in a film.", "series": "Quadrupole couplings: added H atoms in amorphous In–Ga–Zn oxide (In:Ga:Zn = 1:1:4)", "cell": {"name": "cell 2, site 146", "atoms_with_no_defect": "In12 Ga12 Zn48 O84", "side_Å": 12.43, "film's_density_g/cm³": 5.7}, "charge": "−1", "hydrogen_is": "a hydroxyl", "atoms_within_4_Å_of_the_defect_or_described_below,_by_their_numbers_in_this_cell,_xyz_in_Å": "H 156: 0.00 0.00 0.00; O 135: -1.00 0.01 -0.01; O 146: 1.59 0.17 0.19; Ga 20: 1.33 0.62 2.00; In 11: -0.96 0.38 -2.30; In 9: -0.90 -1.32 2.02; O 130: 0.08 2.10 -1.58; In 10: -1.60 1.89 1.12; Zn 33: 1.98 1.62 -1.15; O 109: -0.04 -2.86 0.76; O 136: 0.46 2.35 1.80; O 99: -0.52 -1.65 -2.66; Zn 49: 0.41 -2.83 -1.41; O 127: -1.94 0.43 2.66; In 5: 3.09 -1.22 -0.13; O 144: -3.41 1.46 0.05; Zn 57: -3.70 -0.33 -0.40; O 122: 3.11 0.24 -2.07; O 139: -3.03 -0.41 -2.17; O 115: 2.35 -2.72 -1.41; O 123: 2.76 -2.16 1.89", "about_this_form": ["In r²SCAN this form's highest filled level lies over the conduction edge or within 0.3 eV of it, so in a larger cell the band may take its electrons.", "Its H is bonded as at charge +1, and metals nearby trap the two further electrons. Except in Ga-rich films with no In, such forms nearly always lie over their site's form at +1 in HSE06, even with the Fermi level at the conduction edge.", "The film doesn't go back once this defect is undone, so its changes include a lasting rearrangement."], "nuclei": [{"nucleus": "²H of atom 156", "is": "a hydroxyl's H", "neighbours_(and_how_many_O_each_metal_has)": "nearest O at 1.004 and 1.61 Å; its O has In at 2.27 Å (6 O), In at 2.32 Å (6 O), In at 2.44 Å (5 O)", "C_Q_MHz": {"r²SCAN": 0.179, "LAK": 0.176, "HSE06": 0.18}, "η": {"r²SCAN": 0.09, "LAK": 0.1, "HSE06": 0.09}}, {"nucleus": "¹⁷O of atom 135", "is": "a hydroxyl's O", "neighbours_(and_how_many_O_each_metal_has)": "In at 2.27 Å (6 O), In at 2.32 Å (6 O), In at 2.44 Å (5 O); H at 1.004 Å", "from_the_defect_Å": 1.0, "in_the_perfect_film": "Zn at 1.95 Å (4 O), In at 2.04 Å (5 O), In at 2.10 Å (6 O)", "moved_from_there_Å": 1.05, "in_the_perfect_film_in_r²SCAN": {"C_Q_MHz": 4.01, "η": 0.33}, "C_Q_MHz": {"r²SCAN": -3.46, "LAK": -3.79, "HSE06": -3.43}, "η": {"r²SCAN": 0.52, "LAK": 0.4, "HSE06": 0.56}}, {"nucleus": "⁷¹Ga of atom 20", "is": "a metal with a share of the trapped electrons", "neighbours": "O at 1.89, 1.91 and 1.94 Å; nearest metal Zn at 2.93 Å", "from_the_defect_Å": 2.48, "in_the_perfect_film": "O at 1.85, 1.86, 1.87 and 1.90 Å; nearest metal Zn at 3.07 Å", "moved_from_there_Å": 0.43, "s_electrons_gained_in_r²SCAN": 0.15, "in_the_perfect_film_in_r²SCAN": {"C_Q_MHz": 20.7, "η": 0.57}, "C_Q_MHz": {"r²SCAN": -9.7, "LAK": -11.8, "HSE06": -11.8}, "η": {"r²SCAN": 0.62, "LAK": 0.49, "HSE06": 0.51}}], "other_atoms_within_4_Å": {"columns": "the atom (and its neighbours), its distance from the defect in Å, C_Q in MHz in the perfect film in r²SCAN, the same here in r²SCAN, LAK and HSE06, and η here in r²SCAN", "rows": ["O 146 (InGaZn) 1.61 -3.86 2.61 2.35 2.67 0.68", "In 11 (6 O, was 5 O) 2.52 -211 -193 -193 -204 0.74", "In 9 (5 O) 2.58 -258 159 159 168 0.55", "O 130 (InGaZn2, was In2Zn2) 2.63 3.19 -1.85 -1.70 -1.99 0.62", "In 10 (6 O) 2.72 -164 163 164 173 0.51", "Zn 33 (5 O) 2.80 9.5 8.8 9.0 9.1 0.83", "O 109 (InZn3) 2.96 0.83 1.20 1.10 -1.24 0.99", "O 136 (InGa2) 2.99 5.39 5.08 4.73 5.22 0.58", "O 99 (In2Zn2) 3.17 3.76 2.86 2.67 2.94 0.53", "Zn 49 (4 O) 3.19 27.5 24.8 25.3 25.1 0.24", "O 127 (In2Zn2, was InGaZn2) 3.32 -3.37 1.92 1.72 1.99 0.44", "In 5 (6 O) 3.32 -114 225 224 236 0.52", "O 144 (InZn2, was InZn3) 3.71 1.87 3.00 2.83 3.17 0.37", "Zn 57 (3 O, was 4 O) 3.74 14.4 53.2 54.1 53.8 0.19", "O 122 (InGaZn2) 3.74 3.86 2.89 2.66 3.04 0.93", "O 139 (In3Zn) 3.75 1.67 -2.00 -1.89 -2.15 0.74", "O 115 (InZn3) 3.86 2.57 2.40 2.26 2.52 0.27", "O 123 (InGaZn2) 3.99 2.24 1.98 1.89 2.07 0.44"]}, "run_times": ["r²SCAN ground state, with core levels and field gradients, in VASP, 2 runs (156 to 157 atoms): 461 to 633 s each on 16 vCPUs (AMD EPYC).", "LAK ground state, with core levels and field gradients, in VASP (157 atoms): 734 s on 16 vCPUs (Intel Xeon).", "HSE06 ground state, with core levels and field gradients, in VASP (157 atoms): 5,412 s on 16 vCPUs (AMD EPYC)."]}